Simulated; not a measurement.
{"formula": "RhHg2", "space_group": "P4/mmm", "property": "Bader charges", "method": {"name": "r²SCAN, with Bader's analysis of the density", "program": "our DFT code", "known_error": "In our tests on over 100 crystals, our DFT code's and VASP's mean charges of an element differed by 0.01 e in the median, and by about 0.3 e at most, in perchlorates, where our DFT code's match a calculation with all the electrons."}, "notes": ["A Bader charge is not an oxidation state: in a salt it's usually smaller, and in an alloy it also counts how the atoms share the space.", "Our own script averages the atoms' charges, and gives any maximum of the density on a bond between two like atoms of a non-metal or metalloid to those atoms.", "Electrons between the atoms, as in an electride, count as an atom's unless the density has a maximum there.", "The values leave out spin–orbit coupling."], "values": {"mean_charges_e": {"Rh": -0.12, "Hg": 0.06}, "mean_basin_volumes_Å3": {"Rh": 16.9, "Hg": 23.4}}, "structure": {"cell": {"a": 4.585, "c": 3.03}, "sites": [["Rh", "1a", 0, 0, 0], ["Hg", "2e", 0, 0.5, 0.5]], "relaxed_in": "r²SCAN", "starting_structure": "a measured one from the Crystallography Open Database"}, "ground_state": {"method": "r²SCAN", "program": "our DFT code", "energy_above_hull_meV_per_atom": 9, "magnetic_order": "none"}, "run_times": {"this_property": ["Our DFT code, r²SCAN single point with Bader charges (3 atoms, 3,200 k-points): 17 s on 4 vCPUs (AMD EPYC)."]}}